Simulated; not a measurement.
{"material": "Y₂C on GaN(0001)", "family": "contacts to nitride semiconductors", "design": {"semiconductor": "GaN", "face": "(0001)", "contact": "Y2C"}, "name": "Y₂C on GaN(0001)", "semiconductor": "GaN", "semiconductor_face": "(0001)", "contact": "Y2C", "contact_structure": "relaxed from COD 1531888", "contact_space_group": "R-3m", "spin": "none, so any magnetic order is left out", "terminating_element": null, "segregated_element": null, "method": "Periodic cells of alternating semiconductor and contact, each with two interfaces and its own orientation of the contact, which takes the strain. The learned potential PET-MAD chose each cell's endings and arrangement. Our DFT code then relaxed all but the semiconductor's middle in r²SCAN (PAW, 480 eV). A barrier joins r²SCAN's Fermi level to the bulk's HSE06 band edges through the electrostatic potential in that middle, with spin–orbit coupling in the valence edge. It is the named face's, and the interface energy is the mean of that face's and the opposite one's. The interface energy is against the bulk semiconductor and the strained contact, whose strain energy is the learned potential's, at the chemical potentials given, which are in the middle of any range that is left free, and against the pure element for any added atoms. That with no reservoir has each cell at the potentials that favour it least, of those that the two crystals allow. A relaxation has settled once its forces are under 0.12 eV/Å and the next step promises under 0.03 eV, or once they are under 0.35 eV/Å and two steps have gained under 0.03 eV.", "check_against_measurements": {"summary": "This method failed its comparison with measurements on such contacts. Against published electron barriers of 13 contacts on GaN and AlN, it was 1.16 eV off (root mean square), though studies of n-type and p-type layers differ by more than that among themselves. Within one study, the difference between two contacts was 1.00 eV off, which is worse than the 0.42 eV of predicting none. AlGaN₂, BN, most compounds and interface energies are unchecked. That comparison came before the search was made to favour stoichiometric faces, and a rerun of most of its cases was still worse than predicting none. The calculated gaps of GaN and AlN are 3.15 and 5.61 eV, against a measured 3.43 (Liu et al., MRS Proceedings) and 6.02 (Physical Review B 82, 075208, 2010). So these values are this method's, and aren't known to be a real contact's.", "properties": {}}, "notes": ["on this polar face the barrier is rough, as the potential's slope in the semiconductor's middle is followed in a straight line to the face", "every interface is clean and at 0 K; the search lets the outer 3 to 4 Å of each crystal mix, which for a reactive metal can take up most or all of the contact, as that may be only 11 Å thick", "the search is short and can miss the lowest arrangement, and the barriers have no image lowering or band bending", "the k-mesh is shifted to leave out the zone's centre, so states at a band's very edge aren't sampled; a negative barrier means that the Fermi level lies in the band, and its size is rough", "VASP supplied the band edges' small steps from the k-mesh to the true extrema, and the spin–orbit shift", "in choosing the cells, any more or less N than a stoichiometric face has was priced at whichever end of the semiconductor's range of chemical potentials favours it least", "the search could add or remove outer atoms, so the element that meets the contact needn't be the one that usually ends this face"], "caution": "Some of these results are doubtful; see the notes after them.", "electron_barrier_eV": 1.62, "hole_barrier_eV": 1.54, "hse06_band_gap_eV": 3.15, "interface_energy_J_per_m2": -1.38, "interface_energy_with_no_reservoir_J_per_m2": -0.16, "values_are": "means over the cells", "cells_without_a_result": 0, "barrier_standard_error_eV": 0.27, "barrier_standard_error_is": "from the 0.27 eV by which such a contact's cells usually scatter", "chemical_potentials_against_the_elements_eV": {"Ga": -0.65, "N": -0.65, "Y": -0.35, "C": -0.71}, "cells": [{"contact_face": "(0001)", "contact_strains_percent": [1.8, 1.8], "area_angstrom2": 35.2, "formula": "C6Ga32N37Y18", "electron_barrier_eV": 1.62, "hole_barrier_eV": 1.54, "interface_energy_J_per_m2": -1.38, "rough_electron_barrier_at_the_opposite_face_eV": 0.1, "depth_of_the_deepest_atom_whose_bonding_differs_from_the_bulks_angstrom": 5.2, "k_mesh": [6, 6, 1], "largest_force_eV_per_angstrom": 0.163, "relaxation_settled": true, "thickest_mixed_layer_angstrom": 3.2, "contact_atoms": 24, "contact_atoms_over_3.6_angstrom_from_the_semiconductors": 10, "structure_from_the_learned_potential": {"lattice_angstrom": [[6.377, 0.0, 0.0], [-3.188, 5.523, 0.0], [-1.593, 1.501, 39.151]], "species": ["N", "Y", "Y", "Y", "N", "N", "N", "N", "Ga", "Ga", "Ga", "Ga", "N", "N", "N", "N", "Ga", "Ga", "Ga", "Ga", "N", "N", "N", "N", "Ga", "Ga", "Ga", "Ga", "N", "N", "N", "N", "Ga", "Ga", "Ga", "Ga", "N", "N", "N", "N", "Ga", "Ga", "Ga", "Ga", "N", "N", "N", "N", "Ga", "Ga", "Ga", "Ga", "N", "N", "N", "N", "Ga", "Ga", "Ga", "Ga", "Ga", "Ga", "Ga", "N", "N", "N", "N", "Ga", "Y", "Y", "Y", "N", "N", "N", "Y", "Y", "Y", "N", "C", "C", "C", "Y", "Y", "Y", "Y", "Y", "Y", "C", "C", "C", "Y", "Y", "Y"], "cartesian_positions_angstrom": [[1.045, 4.141, -13.583], [3.198, 0.359, -12.897], [0.012, 2.419, -12.683], [3.022, 4.031, -12.56], [-1.561, 2.768, -10.848], [1.595, 2.757, -10.838], [3.177, 5.516, -10.783], [3.194, 0.02, -10.692], [3.205, 1.867, -10.067], [-1.567, 4.608, -10.066], [1.557, 4.611, -10.024], [0.005, 1.789, -9.968], [3.194, 1.856, -8.131], [-1.595, 4.6, -8.128], [1.596, 4.599, -8.106], [0.004, 1.838, -8.077], [3.185, 0.009, -7.465], [3.193, 5.507, -7.44], [-1.599, 2.772, -7.445], [1.608, 2.766, -7.441], [0.001, -0.002, -5.511], [4.783, 2.763, -5.513], [0.0, 5.526, -5.526], [1.597, 2.762, -5.512], [1.592, 4.604, -4.86], [3.191, 1.841, -4.858], [-1.59, 4.604, -4.859], [0.002, 1.841, -4.86], [1.594, 4.602, -2.917], [3.188, 1.841, -2.917], [-1.594, 4.602, -2.917], [0.0, 1.841, -2.917], [0.0, 0.0, -2.277], [4.783, 2.761, -2.277], [0.0, 5.522, -2.277], [1.594, 2.761, -2.277], [0.0, 0.0, -0.32], [4.783, 2.761, -0.32], [0.0, 5.522, -0.32], [1.594, 2.761, -0.32], [1.594, 4.602, 0.32], [3.188, 1.841, 0.32], [-1.594, 4.602, 0.32], [0.0, 1.841, 0.32], [1.594, 4.602, 2.277], [3.188, 1.841, 2.277], [-1.594, 4.602, 2.277], [0.0, 1.841, 2.277], [0.0, 0.0, 2.917], [4.783, 2.761, 2.917], [0.0, 5.522, 2.917], [1.594, 2.761, 2.917], [-0.015, 0.005, 4.882], [4.799, 2.745, 4.899], [0.014, 5.513, 4.898], [1.559, 2.78, 4.847], [1.593, 4.59, 5.523], [3.177, 1.846, 5.547], [-1.574, 4.583, 5.531], [0.016, 1.841, 5.519], [2.264, 2.387, 7.688], [3.701, 5.214, 7.606], [-1.065, 2.534, 8.607], [0.338, 1.67, 7.648], [1.886, 4.411, 7.633], [-0.872, 4.196, 9.516], [3.682, 1.58, 9.031], [0.472, 5.225, 8.629], [0.432, 3.785, 11.764], [3.692, 1.93, 11.313], [-2.564, 5.532, 11.116], [-0.658, 5.766, 12.186], [-0.553, 1.751, 11.992], [2.721, 3.834, 11.996], [-0.599, 5.646, 14.4], [-0.569, 1.757, 14.293], [2.745, 3.74, 14.302], [0.51, 3.703, 14.17], [3.723, 1.893, 15.703], [0.542, 3.705, 15.639], [-2.68, 5.551, 15.734], [-1.606, 3.7, 17.011], [1.595, 5.554, 17.015], [1.584, 1.891, 17.019], [3.692, 1.9, 20.579], [0.51, 3.732, 20.58], [-2.673, 5.588, 20.581], [-1.626, 3.73, 21.928], [1.584, 5.586, 21.919], [1.562, 1.912, 21.974], [-0.535, 5.562, 23.275], [-0.582, 1.892, 23.23], [2.644, 3.769, 23.216]]}, "structure_relaxed_in_r2scan": {"lattice_angstrom": [[6.377, 0.0, 0.0], [-3.188, 5.523, 0.0], [-1.532, 1.476, 38.998]], "species": ["N", "Y", "Y", "Y", "N", "N", "N", "N", "Ga", "Ga", "Ga", "Ga", "N", "N", "N", "N", "Ga", "Ga", "Ga", "Ga", "N", "N", "N", "N", "Ga", "Ga", "Ga", "Ga", "N", "N", "N", "N", "Ga", "Ga", "Ga", "Ga", "N", "N", "N", "N", "Ga", "Ga", "Ga", "Ga", "N", "N", "N", "N", "Ga", "Ga", "Ga", "Ga", "N", "N", "N", "N", "Ga", "Ga", "Ga", "Ga", "Ga", "Ga", "Ga", "N", "N", "N", "N", "Ga", "Y", "Y", "Y", "N", "N", "N", "Y", "Y", "Y", "N", "C", "C", "C", "Y", "Y", "Y", "Y", "Y", "Y", "C", "C", "C", "Y", "Y", "Y"], "cartesian_positions_angstrom": [[1.112, 4.138, -13.57], [3.2, 0.325, -12.932], [0.031, 2.444, -12.715], [3.082, 4.021, -12.603], [-1.57, 2.773, -10.804], [1.589, 2.755, -10.792], [3.176, 5.514, -10.77], [3.19, 0.023, -10.688], [3.198, 1.863, -10.073], [-1.574, 4.61, -10.07], [1.559, 4.604, -10.048], [-0.004, 1.795, -9.986], [3.193, 1.851, -8.112], [-1.594, 4.601, -8.11], [1.593, 4.597, -8.1], [0.001, 1.835, -8.076], [3.187, 0.006, -7.468], [3.19, 5.506, -7.45], [-1.599, 2.768, -7.453], [1.604, 2.762, -7.452], [-0.002, -0.002, -5.507], [4.781, 2.763, -5.508], [-0.002, 5.526, -5.516], [1.593, 2.762, -5.508], [1.59, 4.604, -4.864], [3.187, 1.842, -4.863], [-1.594, 4.604, -4.863], [-0.002, 1.841, -4.864], [1.594, 4.602, -2.917], [3.188, 1.841, -2.917], [-1.594, 4.602, -2.917], [0.0, 1.841, -2.917], [0.0, 0.0, -2.277], [4.783, 2.761, -2.277], [0.0, 5.522, -2.277], [1.594, 2.761, -2.277], [0.0, 0.0, -0.32], [4.783, 2.761, -0.32], [0.0, 5.522, -0.32], [1.594, 2.761, -0.32], [1.594, 4.602, 0.32], [3.188, 1.841, 0.32], [-1.594, 4.602, 0.32], [0.0, 1.841, 0.32], [1.594, 4.602, 2.277], [3.188, 1.841, 2.277], [-1.594, 4.602, 2.277], [0.0, 1.841, 2.277], [0.0, 0.0, 2.917], [4.783, 2.761, 2.917], [0.0, 5.522, 2.917], [1.594, 2.761, 2.917], [-0.014, 0.007, 4.87], [4.791, 2.765, 4.886], [-0.006, 5.518, 4.891], [1.566, 2.784, 4.811], [1.585, 4.591, 5.521], [3.174, 1.855, 5.538], [-1.6, 4.602, 5.585], [0.016, 1.853, 5.51], [2.257, 2.401, 7.669], [3.612, 5.277, 7.818], [-0.994, 2.537, 8.628], [0.31, 1.741, 7.497], [1.822, 4.41, 7.515], [-0.446, 3.943, 9.787], [3.706, 1.576, 9.062], [0.53, 5.182, 8.7], [0.678, 3.688, 11.848], [3.958, 1.854, 11.358], [-2.313, 5.437, 11.219], [-0.37, 5.709, 12.274], [-0.314, 1.634, 12.133], [2.996, 3.73, 12.13], [-0.385, 5.571, 14.476], [-0.372, 1.697, 14.394], [2.939, 3.663, 14.409], [0.713, 3.631, 14.376], [3.911, 1.827, 15.748], [0.735, 3.657, 15.852], [-2.478, 5.488, 15.771], [-1.426, 3.646, 17.107], [1.799, 5.51, 17.117], [1.79, 1.807, 17.11], [3.788, 1.743, 20.449], [0.606, 3.594, 20.449], [-2.579, 5.444, 20.447], [-1.524, 3.592, 21.785], [1.689, 5.453, 21.8], [1.678, 1.771, 21.862], [-0.441, 5.409, 23.149], [-0.487, 1.764, 23.095], [2.74, 3.629, 23.086]]}}], "notes_on_the_results": {"notes": ["in cell 1 one or more of the contact's atoms have at least four N neighbours, as in their nitride, which the mixed layer's thickness can miss; the barrier is that of this reacted interface", "in cell 1 the two interfaces together hold much more N than the semiconductor's formula gives, as the search could add and remove atoms; a real contact with less N to draw on could have another barrier", "in its cell the two crystals have mixed, so the interface isn't abrupt: the barrier there is that of the mixed layer found, and not of the contact's own crystal and face, and the interface energy includes the heat of that reaction, as far as this thin cell and short search let it go", "the search could add or remove atoms at the chemical potentials given, as if from a reservoir, and the interface energy includes what that gained; had the two crystals been their only source, with pure elements left over, the same cells would give −0.16 J/m², or less if those elements reacted in turn"]}, "run_times": ["structure search with the learned potential PET-MAD (93 atoms): 521 s on 16 vCPUs (AMD EPYC).", "r²SCAN relaxation in our DFT code (93 atoms): 154 s on 16 vCPUs (Intel Xeon).", "r²SCAN single point in our DFT code (93 atoms): 301 s on 16 vCPUs (AMD EPYC)."]}